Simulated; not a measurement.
{"material": "amorphous SiO₂/largely crystalline HfO₂ with an oxide layer of 75% P and 25% Ga", "family": "dipole layers between amorphous silica and largely crystalline hafnia", "design": {"dopant": "P", "codopant": "Ga", "share": 25}, "added_cations_1e14_per_cm2": {"Ga": 1.81, "P": 5.44}, "method": "Learned potentials made this structure. NEP89 quenched the two films, and PET-MAD relaxed them, and then, with every mass set to 25 u, melted the middle of the stack at 5000 K, held it at 3200 K for 4.5 ps, cooled it to 1400 K in 9 ps and then to 100 K, and relaxed it. r²SCAN at 500 eV (PAW, Γ point, dipole correction) then relaxed it for up to 12 steps, towards 0.12 eV/Å. Atoms tagged 0 stayed where the potentials put them, and those tagged 2 moved as one body. The undoped stacks' and crystalline oxides' values were calculated beforehand in the DFT code, with the same PAW files. A threshold shift is the vacuum step of a blank, which is the same stack with a layer of HfO₂, less this stack's. In trials with P alone, no chain of bonds joined the silica to the hafnia in 3 of 16 cells. The shift of such a cell is that of two separate faces with the oxide between them, and not of a bonded gate stack.", "check_against_measurements": "This method missed its check: for six elements, differences between mean shifts were 0.32 V off, where 0.25 was allowed and predicting no change gives 0.44. That supports a large change's direction, and not its size. The other quantities are unchecked. No measured shift was compared for Ga. No measured shift was compared for P.", "limits": "There is no silicon channel, gate metal or fixed charge, and the layer was put at the interface by hand. The potentials have no explicit long-range electrostatics. PET-MAD's energies favour large dipoles more than r²SCAN's do, so it probably exaggerates differences between layers. The slab's free faces can set its gap. The melt's height is fixed by an assumed volume for each oxide, which the added thickness mostly repeats.", "note": "This is one small glass. Its step scatters from glass to glass by 0.6 to 1.2 V, depending on the layer, so only the mean of many is a prediction. A state's shares are as the DFT code divides it among the atoms, and another division would give other shares.", "zero_of_the_shifts": "The blank only adds HfO₂ to HfO₂, which should shift nothing, yet its vacuum step lies 0.26 ± 0.05 V from that of the stack with no layer, for an unknown cause. So the zero of these shifts is unsure by about that much, and those from the blank were mostly more negative than the measured ones.", "threshold_shift_of_all_cells_V": {"mean": -0.287, "standard_error": 0.1, "cells": 124, "mean_from_the_stack_with_no_layer": -0.021}, "r2SCAN": {"vacuum_step_hafnia_less_silica_eV": -1.853, "slab_gap_eV": 3.965, "highest_filled_state_shares": {"Si": 0.05, "O": 0.95, "Hf": 0.0, "P": 0.0, "Ga": 0.0}, "lowest_empty_state_shares": {"Si": 0.0, "O": 0.39, "Hf": 0.61, "P": 0.0, "Ga": 0.0}, "threshold_shift_V": 0.021, "largest_force_left_eV_per_angstrom": 0.117, "dopants": {"Ga": {"effective_coordination_number": 3.65, "oxygen_bond_angstrom": 1.826, "share_of_its_oxygens_on_Si": 0.38, "share_of_its_oxygens_on_Hf": 0.0}, "P": {"effective_coordination_number": 3.92, "oxygen_bond_angstrom": 1.537, "share_of_its_oxygens_on_Si": 0.22, "share_of_its_oxygens_on_Hf": 0.48}}, "Si_O_Si_bridges": 45, "oxygens_on_one_Si": 7, "O_O_bonds": 0}, "structure_from_the_learned_potentials": {"cell_angstrom": [10.5, 10.5, 30.0], "elements": "Si O O O O Si O Si O O O O O O O O Si O O O O Si Si O Si Si Si Si O O O O O O O O O Si O O O Si Si O O O Si O Si Si Si Si O O Si O O O O O O O Si Si O O Si Si O Si O O Hf O O O Hf O O Hf O Hf Hf Hf O O O Hf Hf Hf O O O O O O O O O O O Hf O Hf Hf O O O Hf Hf O Hf O Hf O O O O O Hf Hf O O O O O Hf O O O O Hf Hf O Hf O O O O O O O Hf Hf P O O O O P O O O P P O O O O O O O O P P O Ga O O Ga", "tags": "11111001100110100000000001110111011111111100100110011011011010110000000121211111112121121212121212212222112111111121222221222111221221112222122211111111111111111111111111", "positions_angstrom": [[1.358, 9.206, 11.138], [6.649, 4.338, 11.809], [8.305, 10.301, 13.105], [1.322, 7.726, 10.643], [4.104, 0.24, 10.369], [8.188, 0.898, 6.845], [1.486, 5.811, 5.196], [3.912, 1.292, 11.601], [8.683, 5.669, 11.033], [5.612, 6.841, 7.192], [10.018, 4.666, 8.455], [8.227, 3.312, 9.935], [0.275, 6.309, 12.372], [2.063, 1.444, 7.816], [8.671, 9.207, 10.503], [3.98, 1.221, 5.867], [5.26, 0.381, 6.438], [0.76, 6.857, 7.511], [5.217, 0.581, 8.038], [10.128, 4.132, 5.949], [8.543, 2.496, 7.171], [6.962, 6.324, 7.991], [1.515, 7.2, 6.105], [6.756, 0.891, 6.033], [4.861, 9.972, 9.146], [1.586, 6.153, 11.347], [9.542, 2.43, 10.312], [7.982, 1.129, 14.011], [9.312, 0.175, 5.87], [2.428, 1.979, 11.623], [9.153, 4.608, 13.485], [2.176, 4.652, 11.906], [3.102, 7.544, 6.319], [0.152, 9.723, 12.098], [5.039, 2.435, 11.444], [2.748, 9.248, 12.115], [6.237, 9.391, 9.762], [10.035, 3.484, 14.237], [4.199, 0.704, 13.1], [10.32, 1.724, 9.085], [6.652, 5.463, 9.36], [5.909, 3.145, 12.598], [1.259, 4.335, 5.909], [4.125, 8.691, 8.453], [1.536, 5.556, 9.797], [7.865, 5.227, 7.125], [2.407, 1.551, 6.185], [8.234, 7.118, 13.15], [9.21, 5.973, 12.542], [0.943, 5.465, 8.332], [9.067, 4.085, 7.204], [7.721, 9.166, 9.172], [6.878, 2.076, 13.328], [0.387, 9.993, 7.735], [9.14, 10.189, 11.712], [9.206, 2.104, 14.429], [1.448, 0.438, 5.49], [9.006, 1.217, 11.222], [4.939, 3.763, 13.764], [7.754, 7.709, 8.424], [0.122, 3.256, 11.15], [8.077, 10.421, 8.19], [7.534, 4.69, 10.491], [1.481, 3.245, 12.045], [0.643, 8.482, 5.552], [5.111, 9.277, 6.113], [0.287, 9.986, 6.112], [4.492, 8.036, 6.997], [2.027, 2.975, 5.452], [0.948, 0.635, 8.736], [1.867, 4.512, 7.412], [0.939, 3.066, 13.578], [8.42, 9.662, 23.266], [8.521, 9.326, 21.034], [4.54, 9.655, 24.752], [8.606, 0.791, 18.805], [2.22, 2.772, 18.58], [1.315, 1.629, 17.132], [3.802, 9.607, 20.958], [10.033, 7.953, 17.064], [5.124, 8.061, 12.388], [4.771, 7.702, 20.72], [0.586, 0.901, 24.363], [2.379, 9.478, 19.291], [7.305, 0.913, 22.983], [8.621, 6.228, 21.04], [6.311, 7.977, 19.508], [5.837, 0.908, 24.376], [7.382, 6.139, 19.452], [3.177, 6.146, 23.272], [0.954, 9.368, 20.606], [1.731, 9.648, 24.79], [5.807, 2.808, 20.484], [4.54, 6.15, 24.754], [3.37, 6.191, 21.118], [1.732, 6.146, 24.79], [6.229, 0.45, 19.902], [6.985, 6.162, 24.804], [1.735, 2.647, 24.79], [0.585, 6.092, 20.518], [4.59, 4.406, 22.788], [0.588, 7.899, 24.367], [4.586, 0.903, 22.791], [0.587, 4.398, 24.366], [2.09, 6.196, 19.267], [0.149, 9.904, 16.689], [4.543, 2.658, 24.745], [8.318, 4.307, 19.272], [7.572, 2.289, 19.506], [10.024, 8.015, 20.649], [1.286, 4.942, 17.631], [4.529, 1.118, 20.711], [0.995, 7.855, 18.514], [9.838, 4.295, 20.657], [9.833, 0.913, 22.779], [3.392, 2.748, 21.204], [9.837, 7.907, 22.783], [4.59, 7.898, 22.794], [9.79, 9.662, 24.737], [5.836, 4.408, 24.378], [8.423, 6.162, 23.272], [3.466, 7.752, 19.15], [7.308, 7.91, 22.986], [6.986, 2.659, 24.798], [6.982, 9.659, 24.795], [8.511, 8.571, 15.881], [4.593, 4.389, 20.666], [2.986, 1.011, 19.336], [2.059, 0.898, 22.975], [9.791, 6.156, 24.745], [8.647, 2.721, 21.183], [8.421, 2.662, 23.267], [3.176, 9.649, 23.273], [5.678, 4.871, 18.516], [7.587, 9.667, 19.21], [8.835, 7.902, 18.824], [9.834, 4.41, 22.782], [2.063, 7.897, 22.982], [7.307, 4.415, 22.988], [2.059, 4.398, 22.977], [0.702, 3.227, 19.734], [9.793, 2.658, 24.739], [5.838, 7.906, 24.381], [3.175, 2.65, 23.268], [7.244, 9.44, 15.865], [0.605, 6.634, 15.854], [6.275, 8.829, 14.853], [6.615, 2.694, 17.72], [3.001, 6.764, 12.212], [1.441, 0.21, 16.548], [1.505, 10.34, 10.007], [7.513, 0.419, 15.417], [5.784, 6.014, 14.333], [5.502, 3.698, 17.477], [0.192, 5.348, 16.608], [3.131, 4.492, 19.273], [4.141, 3.026, 17.527], [6.724, 9.527, 17.28], [3.535, 5.211, 15.328], [9.441, 5.875, 17.346], [3.429, 8.394, 14.217], [10.399, 4.11, 15.739], [5.803, 4.285, 16.049], [4.879, 4.907, 14.848], [3.639, 8.019, 12.73], [5.95, 5.932, 20.856], [3.094, 10.208, 14.041], [2.539, 9.927, 17.273], [1.789, 0.356, 15.048], [6.526, 7.498, 13.585]]}, "structure_after_r2SCAN": {"cell_angstrom": [10.5, 10.5, 30.0], "elements": "Si O O O O Si O Si O O O O O O O O Si O O O O Si Si O Si Si Si Si O O O O O O O O O Si O O O Si Si O O O Si O Si Si Si Si O O Si O O O O O O O Si Si O O Si Si O Si O O Hf O O O Hf O O Hf O Hf Hf Hf O O O Hf Hf Hf O O O O O O O O O O O Hf O Hf Hf O O O Hf Hf O Hf O Hf O O O O O Hf Hf O O O O O Hf O O O O Hf Hf O Hf O O O O O O O Hf Hf P O O O O P O O O P P O O O O O O O O P P O Ga O O Ga", "tags": "11111001100110100000000001110111011111111100100110011011011010110000000121211111112121121212121212212222112111111121222221222111221221112222122211111111111111111111111111", "positions_angstrom": [[1.324, 9.208, 11.145], [6.644, 4.332, 11.782], [8.225, 10.274, 13.044], [1.292, 7.731, 10.651], [4.075, 0.219, 10.353], [8.188, 0.898, 6.845], [1.486, 5.811, 5.196], [3.89, 1.308, 11.546], [8.677, 5.655, 10.987], [5.612, 6.841, 7.192], [10.018, 4.666, 8.455], [8.206, 3.296, 9.906], [0.238, 6.308, 12.363], [2.063, 1.444, 7.816], [8.684, 9.213, 10.482], [3.98, 1.221, 5.867], [5.26, 0.381, 6.438], [0.76, 6.857, 7.511], [5.217, 0.581, 8.038], [10.128, 4.132, 5.949], [8.543, 2.496, 7.171], [6.962, 6.324, 7.991], [1.515, 7.2, 6.105], [6.756, 0.891, 6.033], [4.861, 9.972, 9.146], [1.556, 6.153, 11.347], [9.532, 2.43, 10.282], [7.903, 1.097, 13.954], [9.312, 0.175, 5.87], [2.412, 1.997, 11.543], [9.128, 4.554, 13.414], [2.142, 4.654, 11.912], [3.102, 7.544, 6.319], [0.128, 9.722, 12.118], [5.027, 2.434, 11.353], [2.72, 9.245, 12.12], [6.239, 9.399, 9.766], [9.984, 3.41, 14.16], [4.165, 0.748, 13.054], [10.301, 1.71, 9.061], [6.634, 5.458, 9.346], [5.869, 3.138, 12.527], [1.259, 4.335, 5.909], [4.125, 8.691, 8.453], [1.544, 5.57, 9.793], [7.865, 5.227, 7.125], [2.407, 1.551, 6.185], [8.187, 7.058, 13.131], [9.181, 5.94, 12.505], [0.943, 5.465, 8.332], [9.067, 4.085, 7.204], [7.719, 9.166, 9.164], [6.806, 2.066, 13.293], [0.387, 9.993, 7.735], [9.127, 10.193, 11.695], [9.149, 2.041, 14.353], [1.448, 0.438, 5.49], [9.029, 1.231, 11.233], [4.85, 3.777, 13.635], [7.754, 7.709, 8.424], [0.112, 3.288, 11.084], [8.077, 10.421, 8.19], [7.522, 4.678, 10.46], [1.456, 3.242, 11.996], [0.643, 8.482, 5.552], [5.111, 9.277, 6.113], [0.287, 9.986, 6.112], [4.492, 8.036, 6.997], [2.027, 2.975, 5.452], [0.948, 0.635, 8.736], [1.867, 4.512, 7.412], [0.893, 2.996, 13.51], [8.362, 9.523, 23.131], [8.475, 9.195, 20.919], [4.482, 9.516, 24.617], [8.571, 0.655, 18.681], [2.186, 2.638, 18.509], [1.254, 1.535, 17.054], [3.755, 9.469, 20.824], [9.992, 7.872, 16.936], [5.088, 8.028, 12.35], [4.716, 7.566, 20.583], [0.528, 0.762, 24.228], [2.332, 9.348, 19.157], [7.247, 0.774, 22.848], [8.555, 6.096, 20.908], [6.273, 7.842, 19.392], [5.779, 0.769, 24.242], [7.323, 6.003, 19.317], [3.119, 6.007, 23.137], [0.925, 9.223, 20.491], [1.673, 9.509, 24.656], [5.739, 2.676, 20.329], [4.482, 6.011, 24.619], [3.309, 6.064, 20.989], [1.674, 6.007, 24.656], [6.212, 0.324, 19.833], [6.927, 6.023, 24.67], [1.677, 2.508, 24.655], [0.52, 5.974, 20.371], [4.532, 4.267, 22.654], [0.53, 7.76, 24.232], [4.528, 0.764, 22.656], [0.529, 4.26, 24.231], [2.036, 6.079, 19.129], [0.113, 9.817, 16.563], [4.485, 2.519, 24.611], [8.269, 4.177, 19.142], [7.525, 2.149, 19.373], [9.978, 7.888, 20.519], [1.221, 4.859, 17.523], [4.482, 0.983, 20.584], [0.955, 7.76, 18.374], [9.772, 4.175, 20.528], [9.775, 0.774, 22.644], [3.329, 2.616, 21.059], [9.779, 7.768, 22.649], [4.532, 7.759, 22.659], [9.732, 9.523, 24.602], [5.778, 4.269, 24.244], [8.365, 6.023, 23.137], [3.42, 7.624, 19.015], [7.25, 7.771, 22.851], [6.928, 2.521, 24.664], [6.924, 9.521, 24.661], [8.441, 8.547, 15.828], [4.538, 4.256, 20.531], [2.942, 0.871, 19.22], [2.001, 0.76, 22.84], [9.733, 6.018, 24.61], [8.587, 2.592, 21.048], [8.363, 2.524, 23.133], [3.118, 9.51, 23.138], [5.635, 4.745, 18.371], [7.541, 9.542, 19.101], [8.806, 7.809, 18.698], [9.776, 4.271, 22.648], [2.005, 7.758, 22.847], [7.249, 4.276, 22.853], [2.001, 4.259, 22.842], [0.652, 3.116, 19.631], [9.735, 2.519, 24.604], [5.78, 7.767, 24.246], [3.117, 2.511, 23.133], [7.166, 9.404, 15.794], [0.519, 6.525, 15.727], [6.214, 8.794, 14.772], [6.579, 2.559, 17.586], [2.956, 6.761, 12.226], [1.397, 0.135, 16.434], [1.48, 10.345, 10.02], [7.425, 0.387, 15.357], [5.732, 5.986, 14.341], [5.46, 3.559, 17.351], [0.12, 5.254, 16.511], [3.08, 4.383, 19.142], [4.104, 2.882, 17.432], [6.61, 9.472, 17.197], [3.483, 5.145, 15.29], [9.374, 5.781, 17.253], [3.429, 8.395, 14.208], [10.322, 4.001, 15.675], [5.742, 4.13, 15.916], [4.817, 4.854, 14.78], [3.612, 8.004, 12.726], [5.892, 5.791, 20.715], [3.085, 10.204, 13.968], [2.501, 9.841, 17.137], [1.74, 0.329, 14.942], [6.478, 7.442, 13.538]]}, "run_times": ["melt and quench of 2 cells with the learned potential PET-MAD, 64 runs (170 atoms): 2,056 to 5,456 s each on 4 vCPUs (AMD EPYC, Intel Xeon).", "r²SCAN relaxation, 127 runs (170 atoms): 117 to 1,226 s each on 16 vCPUs (AMD EPYC, Intel Xeon).", "HSE06 single point, 4 runs (170 atoms): 515 to 1,251 s each on 16 vCPUs (AMD EPYC, Intel Xeon)."]}